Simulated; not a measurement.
{"material": "P6/mmm YSi₂(11-20) on Fm-3m Pt(110)", "family": "joints between two conductors", "design": {"substrate": "Pt", "film": "YSi2 P6/mmm", "fit": 1}, "method": "One abrupt interface between two stoichiometric slabs in vacuum, at 0 K, with the film strained to the substrate. Indices are on the axes of each space group's standard setting. Each crystal was relaxed beforehand in r²SCAN+rVV10 in VASP. The learned potential PET-MAD ranked its faces and endings, and with D3 chose the arrangement, and but for magnetic metals and some other magnets set the film's thinning and inner displacements and each slab's far face, which DFT holds as they are. r²SCAN+rVV10 in our DFT code (PAW, 480 eV, dipole correction) relaxed up to 6 Å on each side of the interface, and the same atoms of each slab alone, for up to three pairs of endings. The values are those of the pair with the highest work of separation less the cost of its two cuts, which is the potential's less what the bare slabs gain in DFT.", "check_against_measurements": {"summary": "The works were compared with published values for 30 pairs. The 6 pairs of solid elements, whose values rest on estimated surface energies, were 0.27 J/m² off (root mean square), but the 24 of a metal on a carbide, nitride or boride, mostly measured as liquid drops and then raised by 28% (the median by which the solid metals' calculated surface energies exceed their liquids' measured surface tensions), were 1.3 J/m² too high on average, and their differences hardly beat predicting none (1.15 against 1.26 J/m²). The work functions of 41 faces, nearly all of elements, were 0.31 eV off, and 0.11 eV too low on average. Works between other compounds, and the distance, are unchecked. About a fifth of the library was added after this comparison: most of its magnets, ordered alloys and semimetals, every crystal of over 24 atoms, and those with Pr, Nd or a noble gas.", "properties": {"work of separation": {"bar": "missed, with an error in a change of 1.18 J/m², against a bar of 0.45 and 1.44 for predicting no change", "least_change_taken_as_resolved": "1.45 J/m²"}, "contact potential": {"bar": "missed, with an error in a change of 0.41 eV, against a bar of 0.30 and 0.82 for predicting no change", "least_change_taken_as_resolved": "0.45 eV"}}}, "warnings": ["Nothing tests how far the two crystals would react in time, or whether this interface could be grown. Other faces, endings or oxygen contents can give very different values."], "caution": "Some of these results are doubtful; see the notes after them.", "substrate": {"formula": "Pt", "space_group": "Fm-3m", "lattice_lengths_A": [3.935, 3.935, 3.935], "face": "(110)", "cells_in_the_ending": 1, "outer_planes_before_relaxing": "Pt, Pt at 1.4 Å, Pt at 2.8 Å", "bare_work_function_eV": 5.42}, "film": {"formula": "YSi2", "space_group": "P6/mmm", "lattice_lengths_A": [4.067, 4.067, 3.975], "face": "(11-20)", "cells_in_the_ending": 1, "outer_planes_before_relaxing": "YSi₂, YSi₂ at 2.0 Å", "on_the_relaxed_bare_face": "each element's outermost atom lies at a depth of 0.0 Å for Si and 0.3 Å for Y", "note": "The lattice lengths are the unstrained crystal's, and the bare levels the strained film's.", "bare_work_function_eV": 3.8}, "fit": "2 cells of YSi₂(11-20) on 5 of Pt(110), with [0001] along [001], in 54.8 Å² and 81 atoms; the film is strained by −1.0% and −1.2% in the plane and +1.4% along its normal", "values": {"work_of_separation_J_per_m2": 4.48, "shortest_distance_across_A": 2.29, "contact_potential_eV": -1.62}, "standard_errors": {}, "definitions": {"work_of_separation_J_per_m2": "The energy to part the interface into two relaxed slabs, with the film still strained.", "shortest_distance_across_A": "The shortest distance between an atom of the substrate and one of the film.", "contact_potential_eV": "The film's work function less the substrate's, on the bare faces that join."}, "search": ["the learned potential PET-MAD, with D3's dispersion, relaxed 32 placings, and has a work of separation of 4.58 J/m² for this one", "YSi₂ ends, before relaxing and in one cell of its face, in YSi₂, YSi₂ at 2.0 Å"], "other_endings": [], "bonding": "shortest distance across 2.29 Å (Si–Pt, the film's atom first); contacts within 1.17 times their covalent radii and 0.7 Å of both atoms' shortest: Si–Pt 27.4 per nm² at 2.29–2.49 Å, Y–Pt 9.1 per nm² at 2.73–3.04 Å", "structure": {"cell_A": [[0.0, 3.935, 0.0], [-13.914, 0.0, 0.0], [0.0, 0.0, 38.4]], "symbols": "Pt Pt Pt Pt Pt Pt Pt Pt Pt Pt Pt Pt Pt Pt Pt Pt Pt Pt Pt Pt Pt Pt Pt Pt Pt Pt Pt Pt Pt Pt Pt Pt Pt Pt Pt Pt Pt Pt Pt Pt Pt Pt Pt Pt Pt Y Si Si Y Si Si Y Si Si Y Si Si Y Si Si Y Si Si Y Si Si Y Si Si Y Si Si Y Si Si Y Si Si Y Si Si", "substrate_atoms": 45, "positions_from_the_learned_potential_A": [[-11.12, 0.0, 7.49], [-9.73, 1.97, 8.67], [-8.34, 0.0, 10.17], [-9.74, 1.97, 11.55], [-11.13, 0.0, 12.92], [-9.71, 1.97, 14.29], [-11.13, 3.93, 15.66], [-9.81, 1.97, 16.99], [-11.13, 3.93, 19.96], [-8.34, 0.0, 7.49], [-6.95, 1.97, 8.67], [-5.56, 0.0, 10.17], [-6.95, 1.97, 11.55], [-8.35, 0.0, 12.92], [-6.88, 1.97, 14.36], [-8.27, 3.93, 15.65], [-6.98, 1.97, 17.19], [-8.64, 3.93, 18.39], [-5.55, 0.0, 7.49], [-4.17, 1.97, 8.67], [-2.78, 0.0, 10.17], [-4.17, 1.97, 11.55], [-5.57, 0.0, 12.92], [-4.17, 1.97, 14.46], [-5.52, 3.93, 15.89], [-4.15, 1.96, 17.5], [-5.86, 3.93, 18.84], [-2.77, 0.0, 7.49], [-1.38, 1.97, 8.67], [-13.91, 0.0, 10.17], [-1.39, 1.97, 11.55], [-2.78, 0.0, 12.92], [-1.47, 1.97, 14.36], [-2.82, 3.93, 15.92], [-1.37, 1.96, 17.24], [-2.57, 3.92, 18.91], [-13.9, 0.0, 7.49], [-12.52, 1.97, 8.67], [-11.13, 0.0, 10.17], [-12.52, 1.97, 11.55], [0.0, 0.0, 12.92], [-12.55, 1.97, 14.28], [-0.09, 3.93, 15.65], [-12.45, 1.96, 16.97], [-13.63, 3.93, 18.35], [-4.2, 3.92, 30.65], [-6.47, 1.95, 30.91], [-1.92, 1.94, 30.91], [-7.68, 3.92, 28.83], [-3.0, 1.95, 28.81], [-5.39, 1.95, 28.81], [-4.2, 3.92, 26.76], [-6.52, 1.95, 26.78], [-1.88, 1.95, 26.78], [-7.62, 3.92, 24.76], [-3.03, 1.95, 24.67], [-5.34, 1.95, 24.71], [-4.2, 3.93, 21.91], [-6.41, 1.95, 22.63], [-1.94, 1.96, 22.54], [-7.82, 3.92, 20.96], [-2.66, 1.96, 20.15], [-5.11, 1.96, 19.74], [-11.16, 3.92, 30.65], [-13.43, 1.95, 30.91], [-8.88, 1.94, 30.91], [-0.72, 3.92, 28.83], [-9.96, 1.95, 28.81], [-12.35, 1.95, 28.81], [-11.15, 3.92, 26.76], [-13.48, 1.95, 26.78], [-8.83, 1.95, 26.78], [-0.75, 3.92, 24.74], [-9.97, 1.95, 24.78], [-12.3, 1.96, 24.79], [-11.13, 3.92, 22.82], [-13.43, 1.95, 22.78], [-8.82, 1.95, 22.77], [-0.42, 3.92, 20.95], [-9.75, 1.96, 19.35], [-12.48, 1.96, 19.32]], "relaxed_positions_A": [[-11.12, 0.0, 7.49], [-9.73, 1.97, 8.67], [-8.34, 0.0, 10.17], [-9.74, 1.97, 11.55], [-11.13, 0.0, 12.92], [-9.71, 1.97, 14.28], [-11.1, 3.93, 15.68], [-9.77, 1.97, 16.99], [-11.16, 3.93, 19.98], [-8.34, 0.0, 7.49], [-6.95, 1.97, 8.67], [-5.56, 0.0, 10.17], [-6.95, 1.97, 11.55], [-8.35, 0.0, 12.92], [-6.9, 1.97, 14.34], [-8.26, 3.93, 15.65], [-6.94, 1.97, 17.22], [-8.65, 3.93, 18.4], [-5.55, 0.0, 7.49], [-4.17, 1.97, 8.67], [-2.78, 0.0, 10.17], [-4.17, 1.97, 11.55], [-5.57, 0.0, 12.92], [-4.16, 1.97, 14.4], [-5.51, 3.93, 15.84], [-4.12, 1.96, 17.29], [-5.99, 3.93, 18.98], [-2.77, 0.0, 7.49], [-1.38, 1.97, 8.67], [-13.91, 0.0, 10.17], [-1.39, 1.97, 11.55], [-2.78, 0.0, 12.92], [-1.42, 1.97, 14.31], [-2.77, 3.93, 15.81], [-1.33, 1.97, 17.15], [-2.54, 3.93, 18.81], [-13.9, 0.0, 7.49], [-12.52, 1.97, 8.67], [-11.13, 0.0, 10.17], [-12.52, 1.97, 11.55], [0.0, 0.0, 12.92], [-12.51, 1.97, 14.29], [-0.02, 3.93, 15.63], [-12.42, 1.97, 17.0], [-13.64, 3.93, 18.36], [-4.3, 3.93, 30.75], [-6.58, 1.96, 31.02], [-2.03, 1.95, 31.01], [-7.78, 3.93, 28.93], [-3.11, 1.96, 28.92], [-5.5, 1.96, 28.92], [-4.3, 3.93, 26.87], [-6.62, 1.96, 26.88], [-1.98, 1.96, 26.88], [-7.71, 3.93, 24.88], [-3.06, 1.96, 24.75], [-5.39, 1.96, 24.85], [-4.28, 3.93, 21.7], [-6.41, 1.96, 22.75], [-2.09, 1.96, 22.54], [-7.92, 3.93, 21.03], [-2.54, 1.96, 20.08], [-4.93, 1.96, 19.49], [-11.26, 3.93, 30.75], [-13.53, 1.96, 31.02], [-8.99, 1.95, 31.01], [-0.82, 3.93, 28.93], [-10.07, 1.96, 28.92], [-12.45, 1.96, 28.92], [-11.26, 3.93, 26.87], [-13.58, 1.96, 26.88], [-8.94, 1.96, 26.88], [-0.81, 3.93, 24.83], [-10.06, 1.96, 24.87], [-12.37, 1.96, 24.88], [-11.18, 3.93, 22.92], [-13.52, 1.96, 22.88], [-8.85, 1.96, 22.9], [-0.44, 3.93, 21.01], [-9.76, 1.96, 19.36], [-12.54, 1.96, 19.35]], "largest_force_eV_per_A": 0.058}, "notes_on_the_results": {"warnings": ["The joined cell has rearranged, moving an atom of Pt in Pt by 1.5 Å and an atom of Si in YSi₂ by 1.4 Å, and another search could end elsewhere.", "The crystals have begun to react or mix, and the values include that. These atoms have lost at least half of their shortest bonds to their own crystal, and are bonded to the other: 1 Pt of Pt (from Pt to Si) and 3 Si of YSi₂ (from Si to Pt)."]}, "run_times": ["structure search with the learned potential PET-MAD and D3 (81 atoms): 181 s on 16 vCPUs (AMD EPYC).", "r²SCAN+rVV10 relaxation of a slab in our DFT code, 3 runs (36 to 81 atoms): 36 to 226 s each on 16 vCPUs (AMD EPYC).", "r²SCAN+rVV10 single point of a slab in our DFT code, 3 runs (36 to 81 atoms): 29 to 100 s each on 16 vCPUs (AMD EPYC, Intel Xeon)."]}